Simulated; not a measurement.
{"formula": "TmNi2B2C", "space_group": "I4/mmm", "property": "the elastic constants, and the bulk, shear and Young's moduli, in a hybrid", "method": {"name": "small strains in a hybrid, starting from the crystal as relaxed in r²SCAN0", "program": "dft", "run_in": "r²SCAN0", "in_general": "The crystal is strained slightly along each independent direction, in the hybrid that relaxed it and its own magnetic order. Each cell's atoms are relaxed on a coarse k-mesh, and r²SCAN's change of stress on a fine one corrects for that, except in a magnetic or correlated insulator, or where a strain nearly closes r²SCAN's gap. The moduli are Hill's means at 0 K. The DFT code relaxes the crystal and each strained cell's atoms, and gives the stresses. Our own scripts combine them and fit the constants.", "caveats": ["Those differ slightly, which adds to the error of any difference between the runs, and can by itself fail a check.", "Our PAW files hold the 4f electrons of Tm in the core, as those of a trivalent ion, so its 4f moments and levels are left out unless a method treats that shell by name."]}, "caution": "Some of these results are doubtful; see the notes after them.", "structure": {"cell": {"a": 3.48, "c": 10.189}, "sites": [["Tm", "2a", 0, 0, 0], ["Ni", "4d", 0, 0.5, 0.25], ["B", "4e", 0, 0, 0.3542], ["C", "2b", 0, 0, 0.5]], "relaxed_in": "r²SCAN0", "starting_structure": "a calculated one from the Materials Project"}, "values": {"bulk_modulus_in_GPa": null, "shear_modulus_in_GPa": null, "Young's_modulus_in_GPa": null}, "notes_on_the_results": {"notes": ["There are no reliable elastic constants in r²SCAN0. A strained cell lies 5.0 meV per atom higher than it would if its stress were linear in the strain, so the stresses give no reliable elastic constants. That can happen where a strain lets an open shell's orbitals or spins settle into another state, or where the crystal is near an instability.", "A linear fit to the stresses all the same gives, in GPa, C₁₁ = 318, C₁₂ = 179, C₁₃ = 171, C₃₃ = 253, C₄₄ = 69.3, C₆₆ = 155 (atoms relaxed under strains of about 2%, x along a and y in the plane of a and b). Hill's mean of those gives a bulk modulus of 213 GPa and a shear modulus of 77.9 GPa. These numbers may be far off, and don't count as results."]}, "run_times": {"this_calculation": ["r²SCAN relaxation in a fixed cell for the elastic constants, 10 runs (6 atoms, 19×19×19 k-mesh, spin-polarised): from 62 s (3 steps) to 8.2 min (4 steps) on 16 vCPUs, summing to 37 min.", "r²SCAN0 relaxation in a fixed cell for the elastic constants, 6 runs (6 atoms, 243 k-points, spin-polarised): from 4.8 min (3 steps) to 8.7 min (4 steps) on 16 vCPUs, summing to 39 min.", "r²SCAN single point for the elastic constants, 16 runs (6 atoms): from 5 s (243 k-points, spin-polarised) to 19 s (486 k-points, spin-polarised) on 4 vCPUs, summing to 3.4 min.", "r²SCAN single point for the elastic constants, 9 runs (6 atoms, 19×19×19 k-mesh): from 27 s to 6.1 min (spin-polarised) on 16 vCPUs, summing to 16 min.", "r²SCAN0 single point for the elastic constants, 4 runs (6 atoms, 486 k-points): from 95 s to 33 min (spin-polarised) on 16 vCPUs (AMD EPYC), summing to 49 min.", "Together these used 38 vCPU-hours."]}}